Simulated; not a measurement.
{"formula": "In2O3", "space_group": "R-3c", "property": "electric field gradients and quadrupole couplings", "method": {"name": "r²SCAN", "program": "dft", "known_error": "In our tests on 74 crystals, 83 quadrupole couplings of various elements lay typically 10% from the measured ones, and within 25% four times in five, though small ones can be far off."}, "notes": ["The gradients are for atoms at rest. Vzz is the tensor's principal value of largest size. A coupling is the size of eQVzz/h, for the isotope's tabulated quadrupole moment Q (Stone, IAEA, INDC(NDS)-0833, 2021).", "Spin–orbit coupling is left out, which can move the gradients at and beside In. In our tests it moved some heavy elements' by next to nothing, and Bi's in Bi₂Se₃ by over half.", "The remaining notes are on the crystal's structure and ground state.", "The measured crystal that matches it was made under high pressure, and may be only metastable at normal pressure.", "A real form can lie above another if it is made at high pressure or temperature. DFT can also misrank two forms, as r²SCAN puts rutile above anatase, and hcp Co above bcc.", "The gap of an oxide of Zn, Cd, In or tetravalent Sn in r²SCAN is often half the real one."], "caution": "The crystal's structure or ground state is in some doubt; see the notes after the results.", "values": {"sites": {"In": {"Vzz_1e21_V_per_m2": 4.52, "asymmetry": 0.0, "Vzz_axis": "along c", "isotope": "115In", "quadrupole_coupling_size_MHz": 84.4, "highest_NQR_line_MHz": 14.1}, "O": {"Vzz_1e21_V_per_m2": -4.3, "asymmetry": 0.55, "isotope": "17O", "quadrupole_coupling_size_MHz": 2.66, "highest_NQR_line_MHz": 0.758}}}, "structure": {"cell": {"a": 5.508, "c": 14.559}, "sites": [["In", "12c", 0, 0, 0.1429], ["O", "18e", 0.2966, 0, 0.25]], "relaxed_in": "r²SCAN", "starting_structure": "a measured one from the Crystallography Open Database"}, "ground_state": {"method": "r²SCAN", "program": "dft", "energy_above_hull_meV_per_atom": 21, "magnetic_order": "none"}, "notes_on_the_results": {"notes": ["By Löwdin's projections, In's p orbital along the axis of Vzz holds 0.37 electrons, and the two across it 0.39 each on average. These counts move charge from anions to cations, so they compare only between sites with like neighbours, and to about 0.03 electron. So small an imbalance says little about the gradient.", "The remaining notes are on the crystal's structure and ground state.", "The crystal lies 21 meV per atom above another structure of this formula, a measured one (COD 2310009) in space group Ia-3."]}, "run_times": {"this_property": ["r²SCAN single point with electric field gradients (10 atoms, 7×7×7 k-mesh): 10 s on 4 vCPUs (Intel Xeon).", "r²SCAN single point (10 atoms, 7×7×7 k-mesh): 11 s on 4 vCPUs (AMD EPYC).", "Together these used 84 vCPU-seconds."]}}